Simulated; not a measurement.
{"film": "amorphous Ga–Zn oxide (Ga:Zn = 2:1)", "atoms_in_a_cell": {"Ga": 48, "Zn": 24, "O": 96}, "method": "Plane-wave PAW calculations in our DFT code, on periodic amorphous cells of about 72 metal atoms, which a learned potential quenched and r²SCAN relaxed. The other methods are single points there, and the nuclei are at rest. DD-PBE0 has 1/ε∞ of exact exchange, and HISS is a double range-separated hybrid. DD-RSH-CAM has Thomas and Fermi's range here, counting the d shells, which isn't fitted to ε(q) as the published method's is. In the gaps that share is 0.313 and that range 1.29 Å⁻¹, while for ε∞ DD-PBE0's share is 1.11 over r²SCAN's ε∞ of the cell. The structures are from the one k-point (¼, ¼, ¼), and the levels and masses from a 2×2×2 mesh that includes Γ. Permittivities are by perturbation theory, with the field on a shifted 2×2×2 mesh. The middle of the smooth cutoff is at 540 eV, or 510 in the hybrids and 570 in TASK, and the ageing's trials were at 330.", "film's_making": "The film is modelled by 8 cubic, periodic and stoichiometric cells of 168 atoms, with no surface and no hydrogen of their own. A learned potential cooled each from a melt, at 10 K/ps from 1,900 to 700 K, at no pressure. r²SCAN relaxed the cells to zero pressure, though a cube keeps a shear stress of about 1 GPa, and aged them: it put a vacancy (neutral, and +2) or a proton at each O, or a hydride beside each metal atom, relaxed, undid that and relaxed again, and kept any form that was over 0.04 eV lower with no O–O or metal–metal bond. A wider search can still find lower ones. A sputtered or ALD film isn't made so, and its structure may differ.", "definitions": "The gap is from the highest filled level to the lowest empty one. The former is a localised tail state, so it isn't a Tauc gap. An edge's zero is the electrostatic potential within 0.5 Å of the O nuclei, less the free atom's, as a mean. It depends on the PAW datasets, so only changes between films in one method mean anything. Those aren't band offsets, since the zero moves with O's neighbours, as a core level does. The mass is the mean of three at the conduction band's minimum, with no carriers. The ions' part is harmonic and at fixed strain, and one soft mode can raise it greatly, so a film's is its cells' median. A metal atom is bonded to each O within 2.65 Å for In, 2.4 for Ga and 2.5 for Zn. The number of atoms that a state is spread over is the inverse of the sum of their shares' squares. Bragg strength is the mean of the three largest |⟨exp(ik·r)⟩|², and crystal-like atoms are counted by Steinhardt's q₆, each for the more ordered of the cations and the anions. A cell that passed 0.35 or 25% was dropped.", "known_errors": "In one cell of InGaZnO₄, Γ alone gave gaps within 0.05 eV (1.1%) of this mesh's in r²SCAN, TASK, HSE06, PBE0, DD-RSH-CAM and G₀W₀, and finer meshes raised r²SCAN's ε∞ by 0.4%. G₀W₀'s gap there, at Γ, was 21% wider from HSE06 than from r²SCAN. Before any ageing, eight cells of InGaZnO₄ that were three times as large had mean gaps at Γ 11 ± 4% narrower in r²SCAN and 7 ± 2% in HSE06 than eight of this size (with standard errors). So the gap isn't converged in size, probably since a larger cell holds a deeper tail state. In r²SCAN those cells were 1.3 ± 0.8% denser, and their mean bonds 0.1 to 0.2% longer. For ten cells drawn at random across the films, r²SCAN in VASP (at 600 eV, with its own PAW datasets) gave gaps at Γ 1.2 to 2.7% narrower than our DFT code's, and pressures of 0.8 to 1.1 GPa, which our DFT code's stiffnesses turn into 0.8 to 1.2% more volume. With harder datasets, at 750 eV and Γ alone, one of them had −0.6 GPa.", "lab_check": "Against measured films, r²SCAN's densities of InGaZnO₄, In₂O₃ and Ga₂O₃ were 2.3% off and the peaks of six bond lengths 0.9% (root mean squares), within our bars of 5 and 2%. Ten measured gaps, of eight compositions from In:Ga:Zn 1:0:1 to Ga₂O₃, were compared with the nearest of ours. On average HSE06's were 21% too narrow, which misses our bar of 15%, r²SCAN's 56%, TASK's 25% and those of G₀W₀ on r²SCAN 6%, while HISS's were 8% too wide, DD-PBE0's 9% and DD-RSH-CAM's 34%. A measured gap is an extrapolated onset, which leaves out the tail states that set these. HSE06's changes with composition were off by 18% of the measured changes (0.14 eV), within our bar of 50%. With no bar set, for InGaZnO₄ and Ga₂O₃ the root of DD-PBE0's ε∞ was 3 to 5% under the refractive index at 620 to 980 nm, and that ε∞ with the ions' part was 1 and 10% over the static permittivity. The masses and edges weren't checked.", "cell": 6, "structure_in_r²SCAN": {"cube's_side_Å": 12.8389, "positions_Å": ["Ga 0.939 10.609 4.076", "Ga 6.559 11.747 9.806", "Ga 8.533 5.864 10.015", "Ga 11.366 10.807 9.532", "Ga 6.102 7.415 10.337", "Ga 5.594 5.027 12.339", "Ga 10.451 1.266 4.080", "Ga 7.385 5.955 1.967", "Ga 9.180 6.775 4.189", "Ga 7.099 1.226 4.314", "Ga 0.014 9.577 6.816", "Ga 3.135 5.648 7.258", "Ga 8.965 11.798 2.639", "Ga 3.604 12.674 4.321", "Ga 6.785 8.813 4.945", "Ga 3.009 0.038 7.557", "Ga 7.913 6.557 6.950", "Ga 6.997 9.069 2.105", "Ga 9.490 11.332 12.341", "Ga 12.795 0.966 1.489", "Ga 0.836 5.420 9.075", "Ga 2.535 4.654 11.531", "Ga 11.297 9.818 1.764", "Ga 11.928 6.661 1.439", "Ga 12.025 6.824 5.628", "Ga 5.016 1.007 12.315", "Ga 11.367 6.034 11.102", "Ga 8.296 2.901 8.710", "Ga 7.250 2.847 1.341", "Ga 3.460 10.618 10.554", "Ga 1.409 8.847 1.698", "Ga 0.875 12.144 9.132", "Ga 1.556 6.078 3.483", "Ga 8.692 9.389 10.262", "Ga 5.379 11.154 6.864", "Ga 10.857 4.580 7.798", "Ga 3.327 7.396 10.011", "Ga 0.168 10.937 12.424", "Ga 10.450 7.837 8.211", "Ga 6.164 10.948 12.435", "Ga 0.546 4.095 5.770", "Ga 10.210 3.014 11.035", "Ga 1.726 2.490 3.851", "Ga 4.767 2.994 3.622", "Ga 10.069 0.459 9.600", "Ga 4.381 5.614 2.209", "Ga 12.461 3.963 0.292", "Ga 10.079 1.410 0.885", "Zn 5.706 3.275 6.619", "Zn 8.836 3.607 5.573", "Zn 3.358 11.336 0.907", "Zn 4.450 8.201 0.253", "Zn 0.121 2.487 9.664", "Zn 0.409 0.396 5.700", "Zn 8.279 10.022 7.299", "Zn 7.665 1.078 11.396", "Zn 5.779 11.965 2.489", "Zn 2.401 8.047 5.327", "Zn 3.936 9.515 3.105", "Zn 5.038 7.942 7.285", "Zn 10.406 9.514 4.707", "Zn 0.833 7.642 11.568", "Zn 2.710 2.797 0.994", "Zn 5.128 6.020 4.882", "Zn 5.774 4.857 9.082", "Zn 2.687 9.745 8.105", "Zn 2.848 3.175 8.471", "Zn 1.881 0.441 11.770", "Zn 10.134 4.041 2.661", "Zn 9.284 7.826 0.067", "Zn 5.501 1.346 8.813", "Zn 10.661 11.988 6.510", "O 3.169 9.246 1.271", "O 9.000 5.627 2.772", "O 3.300 1.426 12.649", "O 2.790 11.623 9.023", "O 4.921 6.949 8.949", "O 10.207 10.530 3.043", "O 1.153 0.939 10.072", "O 11.792 5.044 6.166", "O 10.845 7.527 4.443", "O 8.374 1.162 9.421", "O 9.414 1.696 12.001", "O 3.303 6.531 3.331", "O 4.758 6.306 0.582", "O 4.338 4.408 7.888", "O 1.187 0.098 7.422", "O 2.248 6.568 8.595", "O 12.831 10.512 8.345", "O 11.220 10.764 0.201", "O 5.222 12.264 0.543", "O 0.697 2.298 5.351", "O 9.791 10.400 6.263", "O 6.521 1.957 12.785", "O 1.458 4.007 0.061", "O 10.951 12.287 8.368", "O 10.750 8.062 1.431", "O 12.666 6.708 9.980", "O 9.213 12.522 0.935", "O 12.835 11.302 10.637", "O 5.873 9.524 0.659", "O 0.722 9.169 12.761", "O 11.925 7.951 7.107", "O 8.864 3.965 10.169", "O 11.498 4.210 11.528", "O 6.406 2.405 2.945", "O 1.305 4.337 4.012", "O 1.793 3.972 9.936", "O 5.691 0.060 4.176", "O 11.194 0.775 2.434", "O 9.632 6.482 11.479", "O 11.848 2.184 0.409", "O 5.294 10.711 10.764", "O 7.692 7.596 1.217", "O 7.564 11.846 11.600", "O 5.724 0.647 10.608", "O 2.161 9.215 3.775", "O 0.195 10.130 2.378", "O 0.738 7.133 2.182", "O 3.431 1.730 4.077", "O 4.870 4.073 5.095", "O 10.185 3.043 4.310", "O 1.748 4.418 7.114", "O 4.703 8.062 11.227", "O 4.254 4.047 11.632", "O 7.398 10.877 2.394", "O 0.711 12.527 0.435", "O 7.809 10.513 9.117", "O 3.926 3.809 2.176", "O 12.376 4.116 8.679", "O 8.259 8.372 3.963", "O 2.662 11.421 11.971", "O 11.095 1.956 9.826", "O 1.640 12.291 4.404", "O 7.828 7.778 10.002", "O 7.500 5.557 8.389", "O 9.530 3.387 7.426", "O 8.738 5.627 5.594", "O 12.347 10.221 5.177", "O 8.733 0.392 3.830", "O 5.938 12.346 8.155", "O 3.780 1.624 7.962", "O 10.118 11.777 10.682", "O 2.415 6.487 11.363", "O 5.984 5.833 3.143", "O 6.480 2.987 8.431", "O 12.444 6.430 12.557", "O 3.919 12.099 6.122", "O 6.543 5.621 10.850", "O 5.672 8.882 3.473", "O 8.854 9.568 12.084", "O 3.782 6.884 6.082", "O 7.284 2.391 5.699", "O 6.412 7.292 6.025", "O 1.786 9.336 6.559", "O 11.692 4.840 1.770", "O 6.773 10.295 6.009", "O 11.358 0.424 5.383", "O 0.918 6.745 5.095", "O 2.588 9.101 9.939", "O 10.418 9.167 9.508", "O 10.199 6.073 8.772", "O 8.869 8.074 7.283", "O 1.315 1.964 2.178", "O 6.928 4.597 0.767", "O 9.034 2.708 1.695", "O 4.587 9.708 7.659", "O 3.842 11.524 2.827"], "greatest_shear_stress_from_being_held_cubic_GPa": 1.1}, "network_in_r²SCAN": {"percent_of_atoms_by_their_number_of_bonds": {"Ga": {"4": 77, "5": 21, "6": 2}, "Zn": {"3": 4, "4": 83, "5": 12}, "O": {"2": 1, "3": 83, "4": 16}}, "bonds'_quartiles_Å": {"Ga–O": [1.833, 1.868, 1.898], "Zn–O": [1.939, 1.974, 2.023]}, "percent_of_linked_polyhedra_that_share": {"a corner": 91, "an edge": 9, "a face": 0}, "radius_of_a_cell's_widest_void_to_the_nuclei_Å": 2.7, "Bragg_strength": 0.13, "percent_of_crystal-like_atoms": 2, "mean_Bader_charges_e": {"Ga": 1.96, "Zn": 1.34, "O": -1.31}}, "edge_states_in_HSE06": {"highest_filled": {"atoms_that_it_is_spread_over": 3, "percent_on": {"Ga": 2, "Zn": 15, "O": 83}}, "lowest_empty": {"atoms_that_it_is_spread_over": 159, "percent_on": {"Ga": 31, "Zn": 18, "O": 51}}}, "warnings_on_these_values": ["permittivities: soft_polar_mode"], "values": {"gap, in eV": {"r²SCAN": 2.04, "TASK": 3.19, "HSE06": 3.28, "HISS": 4.24, "DD-PBE0": 4.63, "DD-RSH-CAM": 5.42, "G₀W₀ on r²SCAN": 4.01}, "valence edge against a reference at the O atoms, in eV": {"r²SCAN": -10.11, "TASK": -10.58, "HSE06": -10.99, "HISS": -12.01, "DD-PBE0": -11.87, "DD-RSH-CAM": -12.67}, "conduction edge against a reference at the O atoms, in eV": {"r²SCAN": -8.07, "TASK": -7.4, "HSE06": -7.71, "HISS": -7.77, "DD-PBE0": -7.24, "DD-RSH-CAM": -7.25}, "electron's effective mass, in m₀": {"r²SCAN": 0.282, "TASK": 0.336, "HSE06": 0.303}, "optical permittivity ε∞": {"r²SCAN": 3.53, "DD-PBE0": 3.17}, "ions' part of the static permittivity": {"r²SCAN": 8.2}, "density, in g/cm³": {"r²SCAN": 5.06}, "mean Ga–O bond, in Å": {"r²SCAN": 1.882}, "mean Zn–O bond, in Å": {"r²SCAN": 1.99}, "mean number of bonds of Ga": {"r²SCAN": 4.25}, "mean number of bonds of Zn": {"r²SCAN": 4.08}, "mean number of bonds of O": {"r²SCAN": 3.15}}, "ageing_in_r²SCAN": {"trials": 360, "of_which_lowered_the_cell": 0, "lower_forms_taken": 0, "each_cell's_fall_in_energy_eV": [0.0], "like_trials_afterwards_at_random_sites": 24, "falls_of_over_0.04_eV_in_those": []}, "note_on_the_runs": "A run of the ageing, or of its test, holds dozens to hundreds of relaxations, of which only the longest gives the steps and atoms below. A figure in a warning there is one run's.", "run_times": ["anneals by molecular dynamics, and relaxations with a learned potential, and not DFT, 7 runs (168 atoms): 103 to 1,200 s each on one shared H100.", "r²SCAN relaxation of the atoms and the volume, in our DFT code (168 atoms): 44 s on 16 vCPUs (AMD EPYC).", "r²SCAN relaxations that age the cell, in our DFT code (167 atoms): 1,038 s on one H200.", "permittivities by perturbation theory, in r²SCAN and then DD-PBE0, in our DFT code (168 atoms): 164 s on one H200.", "single points in r²SCAN, TASK, HSE06, HISS, DD-PBE0, DD-RSH-CAM, with the search for lower states, in our DFT code (168 atoms): 187 s on one H200.", "G₀W₀ on r²SCAN, in our DFT code (168 atoms): 44 s on one H200.", "effective masses by perturbation theory, in r²SCAN, TASK and HSE06, in our DFT code (168 atoms): 24 s on one H200.", "r²SCAN relaxations that test the cell's ageing, in our DFT code (167 atoms): 82 s on one H200."]}